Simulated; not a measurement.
{"formula": "Ba2GeAs2", "space_group": "P2_1/c", "property": "large polarons", "method": {"name": "r²SCAN+rVV10, by Fröhlich's model and Feynman's solution of it, from the band masses, the Born charges and the vibrations at Γ, with the response to a field in r²SCAN", "program": "dft", "known_error": "In our tests on six simple semiconductors and halides, the electrons' coupling lay within 20% of the value that follows from measurements in five (listed by Devreese, arXiv:cond-mat/0004497) and was half of it in CuCl (whose measured phonon we took from memory), and holes, edges of d or f bands and compounds of Pb, Bi or Po weren't tested."}, "notes": ["Spin–orbit coupling is left out. Where an edge is made of the levels of As, other than s levels, it can change that carrier's mass severalfold, and the other values change with the mass.", "Masses are in electron masses, at the polar phonons' energy from each band edge, and α is the Fröhlich coupling. The model leaves out short-range forces, which can trap a carrier whatever its α.", "Here k is in the reciprocal vectors of the cell that is given."], "caution": "Some of these results are doubtful; see the notes after them.", "structure": {"cell": {"a": 8.743, "b": 9.69, "c": 7.662, "beta": 106.04}, "sites": [["Ba", "4e", 0.0034, 0.1418, 0.2577], ["Ba", "4e", 0.4824, 0.6625, 0.1022], ["Ge", "4e", 0.3604, 0.0318, 0.9756], ["As", "4e", 0.2363, 0.6003, 0.6637], ["As", "4e", 0.2436, 0.099, 0.6671]], "relaxed_in": "r²SCAN+rVV10", "starting_structure": "a calculated one from the Materials Project"}, "values": {"electron_frohlich_coupling": null, "electron_polaron_binding_meV": null, "electron_polaron_mass_m_e": null, "hole_frohlich_coupling": 0.903, "hole_polaron_binding_meV": 17, "hole_polaron_mass_m_e": 0.87, "mean_longitudinal_polar_phonon_meV": 19}, "ground_state": {"method": "r²SCAN+rVV10", "program": "dft", "energy_above_hull_meV_per_atom": 0, "magnetic_order": "none"}, "notes_on_the_results": {"notes": ["ε∞ is 10.15 and ε₀ is 16.8, and 1/ε∞ − 1/ε₀, as a mean over directions, is 0.0390. The longitudinal polar modes that screen most lie between 14 and 34 meV.", "Electrons, at a point near k = (0.13, 0, −0.35): the conductivity mass is 0.23, and α uses ⟨√m⟩² = 0.83. Summed over the polar modes, α is 0.98, and with a mean phonon of 19 meV the length √(ħ/2mω) is 15.7 Å. The polaron is bound by 18.7 meV, and its mass is 0.29. With the band's anisotropy, the coupling adds to the polaron's mass, to first order, as α = 1.31 would in a round band. By direction and band, the masses run from about 0.31 to 8.4 or more, so one mass stands for them only roughly. The conductivity mass and the polaron's mass are unsure, since they depend on how the band is interpolated and averaged between the calculated directions. None of these numbers for the electrons counts as a value, since their band is so far from a parabola that the conductivity mass may be far too light, and since in r²SCAN+rVV10 another valley, or a flat stretch of the band, lies within 0.05 eV of their edge, and the model leaves that out. By another interpolation of the bands, summed over the whole zone with any other valleys, the conductivity mass is about 0.56 instead.", "Holes, at Γ: the conductivity mass is 0.73, and α uses ⟨√m⟩² = 0.72. Summed over the polar modes, α is 0.90, and with a mean phonon of 19 meV the length √(ħ/2mω) is 16.8 Å. The polaron is bound by 17.0 meV, and its mass is 0.87.", "Each band within 0.12 eV of an edge is calculated out to 0.4 Å⁻¹ from it, and interpolated smoothly between the calculated directions. The conductivity mass is from the carriers' mean squared speed in those bands, by Boltzmann's weights. Their kT is set to two fifths of the phonons' energy, so that a parabolic band's current would be carried at that energy.", "For the coupling and the range of masses, a band is taken as a parabola in each direction, which understates α and the polaron's mass where it flattens further out. Where it doesn't reach the phonons' energy, the parabola is fitted where it comes nearest to that, and is rough. In the coupling, a split-off band counts by its Boltzmann factor at 300 K, or is left out if it's over 0.04 eV away and flat in some direction. A polaron's mass is the conductivity mass times the factor that Feynman's whole solution gives for the ellipsoid that best fits its band.", "With so narrow a calculated gap, ε∞ and a light band's mass can be far off, and the polarons' values with them.", "The remaining notes are on the crystal's structure and ground state.", "At its size, the gap in r²SCAN+rVV10 is typically 20 to 40% too narrow, by our tests, and can be under half the real one."]}, "run_times": {"this_property": ["r²SCAN+rVV10 finite-difference Γ-point phonons with their ground state (20 atoms, 40 k-points): 3.9 min on 16 vCPUs (AMD EPYC).", "r²SCAN DFPT permittivity and Born charges with their ground state (20 atoms, 40 k-points, further k-points of its own for the field's response): 8 s on one H100 GPU.", "r²SCAN+rVV10 single point with band energies, 3 runs (20 atoms, 40 k-points): from 14 s (bands at 1 k-point) to 48 s (bands at 197 k-points) on 16 vCPUs, summing to 85 s.", "Together these used 85 vCPU-minutes and 8 s of an H100."]}}